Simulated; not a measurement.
{"formula": "Sc3Ni2Au", "space_group": "P4/mmm", "property": "optical response and colour of a metal", "method": {"name": "r²SCAN", "program": "dft", "known_error": "In our tests on 21 metals, its reflectance near 633 nm missed the measured one by 4 percentage points in the median, but by 19 to 28 in copper, TiN and AuAl₂, and in an earlier test by 38 in VN."}, "notes": ["The spectrum is that of independent particles, without local fields or spin–orbit coupling. The free electrons' damping isn't calculated, but taken as 0.1 eV. The transitions between bands are smeared by 0.1 eV, and their lifetimes, which would smooth peaks and dips, are left out.", "A reflectance is a flat surface's at normal incidence, and the colour is that of its mirror reflection in daylight. They and ε are means over polarisations. The film is free-standing and has that mean ε, and the sunlight is AM1.5G. The sphere is far smaller than the wavelength, and a value for a range is a mean over photon energy. The dip is the lowest clear local minimum from 390 to 750 nm, and its place is only rough.", "The lowest plasmon is taken as the first energy at which ε₁ rises through zero with an ε₂ under 2, or under 5 if that zero is sharp. The strongest peak of energy loss can lie far higher. Over 8 eV ε₁ often grazes zero, so the plasmon can be many eV wide, and another zero could have counted. Its energy hasn't been tested against measurement."], "values": {"unscreened_plasma_energy_of_free_electrons_eV": 6.09, "least_unscreened_plasma_energy_over_polarisations_eV": 5.54, "polarisation_of_plasmon_and_onset": "across c", "lowest_plasmon_eV": 12.6, "interband_onset_eV": null, "reflectance_percent": {"450 nm": 35, "550 nm": 32, "633 nm": 39, "650 nm": 42}, "permittivity_at_633_nm": {"ε1": -1.1, "ε2": 6.4}, "dip_in_reflectance": {"wavelength_nm": 570, "reflectance_percent": 32}, "interband_ε2": {"0.5 eV": 28, "0.75 eV": 19, "1 eV": 10, "1.25 eV": 7.6, "1.5 eV": 5.5, "2 eV": 5.9, "3 eV": 9.6, "5 eV": 10}, "plasmonic_quality_−ε1/ε2_at_633_nm": 0.17, "colour_CIELAB": {"L*": 65, "a*": 4, "b*": -2, "C*": 5}, "sunlight_absorbed_by_an_opaque_piece_percent": 40, "daylight_through_a_10_nm_film_percent": 50, "width_of_hyperbolic_range_eV": 0.0, "absorption_of_a_small_sphere_in_water_um2_per_um3": {"400 to 700 nm": 22, "700 to 1350 nm": 9.5}, "mean_interband_ε2_from_800_to_2500_nm": 13}, "structure": {"cell": {"a": 3.2, "c": 9.874}, "sites": [["Sc", "1a", 0, 0, 0], ["Sc", "2g", 0, 0, 0.3136], ["Ni", "2h", 0.5, 0.5, 0.1581], ["Au", "1d", 0.5, 0.5, 0.5]], "relaxed_in": "r²SCAN", "starting_structure": "a calculated one from the Alexandria database"}, "ground_state": {"method": "r²SCAN", "program": "dft", "energy_above_hull_meV_per_atom": 15, "magnetic_order": "none"}, "notes_on_the_results": {"notes": ["The free electrons' plasma energy is 6.09 eV (6.4 across c and 5.5 along c). The plasmon is given for light polarised across c, where the crystal conducts best. That polarisation's ε₁ first rises through zero at 1.99 eV, but with an ε₂ of 6.5 that is too damped to count as a plasmon. The lowest zero that is sharp, or has little loss, is the plasmon at 12.60 eV.", "Up to 8 eV, the mean ε₂ of the transitions between bands has local peaks of 12 at 3.6 eV and 6.2 at 6.9 eV. For light polarised across c, the ε₂ of the transitions between bands is already over 1 at 0.3 eV, the lowest energy that is looked at, so no onset is given. A clear window, in which it stays under 1 just above the plasmon, is looked for only where the plasmon lies under 5 eV.", "At 633 nm, depending on the polarisation, it reflects 36% across c and 45% along c, a contrast of 9 points.", "Between 0.5 and 5 eV, a small sphere of it in water absorbs with its most prominent peak at 1.78 eV, where its cross-section for each volume is 31 μm² per μm³ and ε is −3.0 + 5.9i for the polarisation that absorbs most. By 5 eV that cross-section has risen further, to 50. The sphere's plasmon needs ε₁ near −3.5 and a small ε₂.", "From 4.52 eV to 4.72 eV, ε₁ is negative for one polarisation and positive for another, and that is the widest of several such stretches. But to count as hyperbolic it has to be larger in size than ε₂ in both, and no such range is 0.05 eV wide. Within that stretch it comes nearest at 4.64 eV, where ε is 0.55 + 10i across c and −0.35 + 9.2i along c."]}, "run_times": {"this_property": ["r²SCAN single point with independent-particle optics (6 atoms, 588 k-points, 147-point k-mesh for the optics, 103 bands, k·p interpolation between the k-points): 51 s on 4 vCPUs (AMD EPYC)."]}}